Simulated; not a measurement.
{"formula": "K3MgTi7O16", "space_group": "P1", "property": "electric field gradients and quadrupole couplings", "method": {"name": "r²SCAN+U (U = 1.4 eV on Ti)", "program": "dft", "known_error": "In our tests on 74 crystals, none a known magnet or with a U, 83 quadrupole couplings lay typically 10% from the measured ones, but small ones can be far off, and in four salts with nearly degenerate d orbitals Fe's Mössbauer splittings were mostly 1.6 to 3 times too large."}, "notes": ["The gradients are for atoms at rest. Vzz is the tensor's principal value of largest size. A coupling is the size of eQVzz/h, for the isotope's tabulated quadrupole moment Q (Stone, IAEA, INDC(NDS)-0833, 2021). A site's number counts its element's sites in the structure's order.", "The gradients are those of the magnetic state, whose order, uneven filling of the orbitals or slight distortion can give a site a gradient or an asymmetry that the structure's symmetry forbids. Where it makes a site's atoms differ, the largest is given. An NQR line leaves out the hyperfine field of that order, which would split it.", "The remaining notes are on the crystal's structure and ground state.", "r²SCAN+U can choose the wrong magnetic order, or give one to a crystal that really has none.", "A U can give moments to a compound with one d electron that really has none, as it does the metal SrVO₃, and VO₂, whose ions really pair."], "caution": "Some of these results are doubtful; see the notes after them.", "values": {"sites": {"K1": {"Vzz_1e21_V_per_m2": 3.38, "asymmetry": 0.28, "isotope": "39K", "quadrupole_coupling_size_MHz": 4.93, "highest_NQR_line_MHz": 2.5}, "K2": {"Vzz_1e21_V_per_m2": 2.47, "asymmetry": 0.56, "isotope": "39K", "quadrupole_coupling_size_MHz": 3.59, "highest_NQR_line_MHz": 1.89}, "K3": {"Vzz_1e21_V_per_m2": 3.95, "asymmetry": 0.17, "isotope": "39K", "quadrupole_coupling_size_MHz": 5.76, "highest_NQR_line_MHz": 2.89}, "Mg": {"Vzz_1e21_V_per_m2": 0.65, "asymmetry": 0.38, "isotope": "25Mg", "quadrupole_coupling_size_MHz": 3.15, "highest_NQR_line_MHz": 0.919}, "Ti1": {"Vzz_1e21_V_per_m2": -3.71, "asymmetry": 0.2, "Vzz_axis": "at 35° to its shortest bond (to O)", "isotope": "49Ti", "quadrupole_coupling_size_MHz": 22.2, "highest_NQR_line_MHz": 4.73}, "Ti2": {"Vzz_1e21_V_per_m2": 4.82, "asymmetry": 0.37, "Vzz_axis": "at 16° to its shortest bond (to O)", "isotope": "49Ti", "quadrupole_coupling_size_MHz": 28.8, "highest_NQR_line_MHz": 6.09}, "Ti3": {"Vzz_1e21_V_per_m2": 3.07, "asymmetry": 0.2, "Vzz_axis": "at 45° to its shortest bond (to O)", "isotope": "49Ti", "quadrupole_coupling_size_MHz": 18.4, "highest_NQR_line_MHz": 3.92}, "Ti4": {"Vzz_1e21_V_per_m2": -3.77, "asymmetry": 0.48, "Vzz_axis": "at 19° to its shortest bond (to O)", "isotope": "49Ti", "quadrupole_coupling_size_MHz": 22.5, "highest_NQR_line_MHz": 4.71}, "Ti5": {"Vzz_1e21_V_per_m2": -4.02, "asymmetry": 0.08, "Vzz_axis": "at 25° to its shortest bond (to O)", "isotope": "49Ti", "quadrupole_coupling_size_MHz": 24.0, "highest_NQR_line_MHz": 5.14}, "Ti6": {"Vzz_1e21_V_per_m2": 4.22, "asymmetry": 0.36, "Vzz_axis": "at 67° to its shortest bond (to O)", "isotope": "49Ti", "quadrupole_coupling_size_MHz": 25.2, "highest_NQR_line_MHz": 5.33}, "Ti7": {"Vzz_1e21_V_per_m2": -3.49, "asymmetry": 0.09, "Vzz_axis": "at 31° to its shortest bond (to O)", "isotope": "49Ti", "quadrupole_coupling_size_MHz": 20.8, "highest_NQR_line_MHz": 4.46}, "O1": {"Vzz_1e21_V_per_m2": -0.92, "asymmetry": 0.32, "isotope": "17O", "quadrupole_coupling_size_MHz": 0.571, "highest_NQR_line_MHz": 0.168}, "O2": {"Vzz_1e21_V_per_m2": 0.68, "asymmetry": 0.74, "isotope": "17O", "quadrupole_coupling_size_MHz": 0.418, "highest_NQR_line_MHz": 0.116}, "O3": {"Vzz_1e21_V_per_m2": 0.77, "asymmetry": 0.74, "isotope": "17O", "quadrupole_coupling_size_MHz": 0.478, "highest_NQR_line_MHz": 0.132}, "O4": {"Vzz_1e21_V_per_m2": 2.4, "asymmetry": 0.15, "isotope": "17O", "quadrupole_coupling_size_MHz": 1.49, "highest_NQR_line_MHz": 0.444}, "O5": {"Vzz_1e21_V_per_m2": 1.82, "asymmetry": 0.69, "isotope": "17O", "quadrupole_coupling_size_MHz": 1.13, "highest_NQR_line_MHz": 0.314}, "O6": {"Vzz_1e21_V_per_m2": 0.46, "asymmetry": 0.7, "isotope": "17O", "quadrupole_coupling_size_MHz": 0.283, "highest_NQR_line_MHz": 0.079}, "O7": {"Vzz_1e21_V_per_m2": -0.76, "asymmetry": 0.74, "isotope": "17O", "quadrupole_coupling_size_MHz": 0.473, "highest_NQR_line_MHz": 0.131}, "O8": {"Vzz_1e21_V_per_m2": 1.4, "asymmetry": 0.52, "isotope": "17O", "quadrupole_coupling_size_MHz": 0.864, "highest_NQR_line_MHz": 0.247}, "O9": {"Vzz_1e21_V_per_m2": -0.42, "asymmetry": 0.34, "isotope": "17O", "quadrupole_coupling_size_MHz": 0.262, "highest_NQR_line_MHz": 0.077}, "O10": {"Vzz_1e21_V_per_m2": -0.99, "asymmetry": 0.58, "isotope": "17O", "quadrupole_coupling_size_MHz": 0.614, "highest_NQR_line_MHz": 0.174}, "O11": {"Vzz_1e21_V_per_m2": -0.59, "asymmetry": 0.54, "isotope": "17O", "quadrupole_coupling_size_MHz": 0.367, "highest_NQR_line_MHz": 0.105}, "O12": {"Vzz_1e21_V_per_m2": -2.9, "asymmetry": 0.99, "isotope": "17O", "quadrupole_coupling_size_MHz": 1.8, "highest_NQR_line_MHz": 0.477}, "O13": {"Vzz_1e21_V_per_m2": 2.02, "asymmetry": 0.36, "isotope": "17O", "quadrupole_coupling_size_MHz": 1.25, "highest_NQR_line_MHz": 0.366}, "O14": {"Vzz_1e21_V_per_m2": -0.95, "asymmetry": 0.94, "isotope": "17O", "quadrupole_coupling_size_MHz": 0.591, "highest_NQR_line_MHz": 0.158}, "O15": {"Vzz_1e21_V_per_m2": 0.69, "asymmetry": 0.53, "isotope": "17O", "quadrupole_coupling_size_MHz": 0.426, "highest_NQR_line_MHz": 0.122}, "O16": {"Vzz_1e21_V_per_m2": -2.16, "asymmetry": 0.75, "isotope": "17O", "quadrupole_coupling_size_MHz": 1.34, "highest_NQR_line_MHz": 0.368}}}, "structure": {"cell": {"a": 7.109, "b": 7.113, "c": 8.098, "alpha": 98, "beta": 97.01, "gamma": 114.78}, "sites": [["K", "1a", 0, 0, 0], ["K", "1a", 0.354, 0.6679, 1.0368], ["K", "1a", 0.6814, 0.3274, 0.0097], ["Mg", "1a", 0.6943, 0.9908, 0.3865], ["Ti", "1a", -0.0672, 0.7411, 0.3774], ["Ti", "1a", 0.1324, 0.1768, 0.6428], ["Ti", "1a", 0.1939, 0.4899, 0.3922], ["Ti", "1a", 0.3841, 0.9312, 0.6451], ["Ti", "1a", 0.4454, 0.2319, 0.3781], ["Ti", "1a", 0.6318, 0.6814, 0.6421], ["Ti", "1a", 0.8858, 0.4286, 0.6501], ["O", "1a", -0.0325, 0.2654, 0.461], ["O", "1a", 0.0367, 0.5755, 0.2468], ["O", "1a", 0.0233, 0.343, 0.7988], ["O", "1a", 0.1205, 0.6665, 0.5899], ["O", "1a", 0.2087, 1.0034, 0.449], ["O", "1a", 0.3004, 0.0901, 0.7909], ["O", "1a", 0.281, 0.3313, 0.2451], ["O", "1a", 0.3738, 0.4261, 0.5847], ["O", "1a", 0.4508, 0.7525, 0.4533], ["O", "1a", 0.5155, 0.0811, 0.2307], ["O", "1a", 0.5561, 0.8563, 0.7893], ["O", "1a", 0.6099, 0.17, 0.5803], ["O", "1a", 0.708, 0.5029, 0.4453], ["O", "1a", 0.7842, 0.8071, 0.2278], ["O", "1a", 0.792, 0.5972, 0.7871], ["O", "1a", 0.8611, 0.9009, 0.5745]], "relaxed_in": "r²SCAN+U (U = 1.4 eV on Ti)", "starting_structure": "a guess, made by putting other elements into another crystal's structure, and relaxing or resizing it with learned potentials"}, "ground_state": {"method": "r²SCAN+U", "program": "dft", "energy_above_hull_meV_per_atom": 0, "magnetic_order": "ferromagnetic", "kind_of_order_is_decided_in_this_method": false}, "notes_on_the_results": {"notes": ["Where the asymmetry is near 1, Vzz's sign and axis say little.", "The remaining notes are on the crystal's structure and ground state.", "The crystal's relaxation moved far from the starting structure.", "The magnetic order is undecided, since the lowest states are too close to rank with confidence. The spins lie 7.1 Å or more apart and hardly couple, so they would be paramagnetic at all but the lowest temperatures.", "The electrons with a U may settle in several states, and this is the lowest that a search found in this cell."]}, "run_times": {"this_property": ["r²SCAN+U single point with electric field gradients (27 atoms, 120 k-points, spin-polarised): 2.1 min on 16 vCPUs (Intel Xeon)."]}}